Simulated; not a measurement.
{"formula": "La2WO6", "space_group": "C2/c", "property": "orbital make-up of the electronic states", "method": {"name": "r²SCAN, with Löwdin's projections of the states", "program": "our DFT code", "known_error": "In our tests on 61 crystals, our DFT code and VASP agreed within 0.05 eV on a centre and 1 point on a share nine times in ten, but another choice of orbitals often changes a share by 10 to 60% of itself, and typically moves a centre by 0.1 eV, or by 0.3 for an early metal's d and 0.7 for a metal's p."}, "notes": ["Our DFT code projects the states on free atoms' orbitals, made orthogonal by Löwdin's method, and our own script averages over energy, so counts and shares are approximate.", "A shell's centre is the mean energy of the middle 80% of its filled states, over all its element's atoms, and its marks are the means around their 10% and 90% points. Its count includes its share of the bonds, so a formally empty shell has one too.", "What a shell has below the lowest energy that is counted, as in the 2s bands of N, O and F, is left out, so its count can be short.", "Energies are from the valence-band top, and states are counted down to −12 eV. A shell may have gaps between its marks, so its centre is a mean and needn't be a level. Weight in a distant band can pull a mark far out, and the centre too.", "The shares of the highest filled and the lowest empty state are means over any states that are degenerate with them. Those within 0.3 eV can differ, since a flatter band nearby can outweigh that state.", "The rest of the states lies in shells that aren't named, such as most elements' outer s, or in no orbital, as between the atoms. Most metals' empty p shells aren't projected on, so their neighbours' counts and shares take in part of that weight.", "The d shell of La is wide enough to take in part of the neighbours' states, so its weight in the filled states can be too high.", "The f shell of La is empty in the free atom, so its count is mixed in from other states, and its weight in the filled states depends much on the projection.", "r²SCAN puts the empty f levels of La too low, so their share of the lowest empty states can be too high.", "These states are calculated without spin–orbit coupling, which would split W 5d.", "The remaining notes are on the crystal's structure and ground state.", "In a wide-gap oxide of Ti, V, Nb, Ta, Mo or W, the gap in r²SCAN is typically 0 to 15% below the measured edge of absorption, by our tests."], "values": {"filled_shells": {"La 5d": {"electrons_per_atom": 1.1, "centre_eV": -2.51, "lower_mark_eV": -4.7, "upper_mark_eV": -1.0}, "La 4f": {"electrons_per_atom": 0.2, "centre_eV": -1.42, "lower_mark_eV": -3.6, "upper_mark_eV": -0.4}, "W 5d": {"electrons_per_atom": 3.1, "centre_eV": -4.49, "lower_mark_eV": -5.0, "upper_mark_eV": -3.5}, "O 2p": {"electrons_per_atom": 4.8, "centre_eV": -2.32, "lower_mark_eV": -4.6, "upper_mark_eV": -0.7}}, "shares_within_0.3_eV_of_the_valence_band_top_percent": {"O 2p": 89, "La 4f": 4, "La 5d": 3, "the rest": 4}, "shares_within_0.3_eV_of_the_conduction_band_bottom_percent": {"W 5d": 57, "O 2p": 25, "La 5d": 10, "La 4f": 5, "the rest": 4}, "shares_of_the_highest_filled_state_percent": {"O 2p": 90, "La 4f": 4, "La 5d": 2, "the rest": 3}, "shares_of_the_lowest_empty_state_percent": {"W 5d": 59, "O 2p": 23, "La 5d": 13, "La 4f": 3, "the rest": 3}}, "structure": {"cell": {"a": 16.93, "b": 11.622, "c": 5.643, "beta": 107.56}, "sites": [["La", "4e", 0, 0.1116, 0.25], ["La", "4e", 0, 0.6307, 0.25], ["La", "8f", 0.1751, 0.1153, 0.888], ["W", "8f", 0.152, 0.3527, 0.4398], ["O", "8f", 0.0782, 0.2421, 0.5826], ["O", "8f", 0.0817, 0.462, 0.481], ["O", "8f", 0.0931, 0.0134, 0.0773], ["O", "8f", 0.106, 0.2792, 0.143], ["O", "8f", 0.2279, 0.4437, 0.3622], ["O", "8f", 0.2288, 0.2973, 0.7225]], "relaxed_in": "r²SCAN", "starting_structure": "a calculated one from the Materials Project"}, "ground_state": {"method": "r²SCAN", "program": "our DFT code", "energy_above_hull_meV_per_atom": 0, "magnetic_order": "none"}, "run_times": {"this_property": ["Our DFT code, r²SCAN single point with density of states (36 atoms, 45 k-points, 396-point k-mesh for the density of states): 95 s on 16 vCPUs (AMD EPYC)."]}}